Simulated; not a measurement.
{"series": "Guests making the same hops into vacancies of amorphous W₂C, in which only the guest changes", "guest": "Y", "host": "amorphous W₂C", "what": "One Y atom on a site of W, hopping into a vacancy of that site's element beside it. A real glass needn't diffuse by vacancies, which can close up, above all when it's warm.", "method": "Plane-wave PAW DFT in our DFT code, in neutral cells at the host's own lattice, with a Gaussian smearing of 0.1 eV and no vibrational terms. r²SCAN relaxed the atoms to about 0.025 eV/Å, and ran climbing-image elastic bands to 0.06, at the one k-point (¼, ¼, ¼) and without the program's default test that a top has only one unstable direction. Its energies are single points with a search for lower electronic states, on a shifted 2×2×2 mesh, with a smooth cutoff centred on 510 eV, and are extrapolated to no smearing. PBEsol and RPBE have the same structures, scaled to the host's volume in that functional, with no relaxation or search of their own, so a very low barrier can come out negative. They start from r²SCAN's state, or for a foreign guest from V to Ni afresh, with a moment on it.", "search": "The learned potential PET-MAD-S 1.6 tried 24 random vacancies, each with up to three of its nearest like atoms. 24 stayed open at both ends of a hop with a barrier, and each took its easiest such hop. r²SCAN ran 12 of them for the host's own atom, and these are among those that it confirmed. So they aren't a fair sample of all its sites, and probably favour that atom over a guest. A guest starts from that atom's band. The potential also relaxed three bowed paths for it, and r²SCAN ran the lowest that went another way, if that was about as low. Other neighbours' hops, and the vacancy's way back round the guest, weren't tried.", "definitions": "The substitution energy is that of exchanging a host atom for the guest, with both elements as reservoirs. It and the binding count from any lower state to which the host relaxed once its atom was put back (host_settled_by_eV). A vacancy's formation energy is against its own element too. The binding is positive where the guest makes the vacancy cheaper to form. The barrier is the path's top over its start. The activation over the host's own atom is the guest's barrier, less that atom's on the same hop and less the binding. An element's reference is its crystal, relaxed in each functional: hexagonal close-packed Y (μB an atom: 0.7 in r²SCAN, though the real metal is no magnet); body-centred cubic W. A rate is (kT/h) exp(−barrier/kT), with that prefactor assumed, for a guest that is already at the start. It ignores the hop back, and so is no rate of diffusion. Neighbours lie within 0.45 Å of the sum of the two covalent radii. Charges and volumes are Bader's, and are null where the program warned of unstable basins at or beside the guest, and for Be, whose charges proved erratic. Moments are Hirshfeld's, and in a host that is otherwise no magnet a small one on the cell alone may be an artefact. atoms_near lists those within 3.6 Å of the guest, by their x, y and z from it in Å. band is at the one k-point, and gives each image's distance of the guest from its start in Å, and its energy in eV. Of the other bands, an unfinished one was usually stopped as too high, so its top is no saddle, and one to no well ends under 0.05 eV below its top. band's_warnings are the program's own codes. estimated_change_at_a_relaxed_volume_eV comes from the pressures and the bulk modulus, and isn't included in any value.", "lab_check": "This sort of host hasn't been checked. In metallic glasses, changes between guests in the main method's mean activation over the host's own atom missed those in measured activation energies of diffusion by 105% of their size.", "known_errors": "Sites differ, and one guest's barriers in one host scatter by a median 60% of their mean. A missed path leaves a barrier too high. Twice as many bowed paths from another seed moved 48 barriers by a mean of 0.000 eV (0.0% of their mean size). Going from the one k-point to the mesh moved 1309 barriers of voids and vacancies by a mean of 0.05 eV (5% of their mean size), and a 3×3×3 mesh then moved 16 voids' barriers by a mean of 0.02 eV (1% of their mean size). VASP's r²SCAN, on the same structures, differed from 23 barriers by a mean of 0.005 eV (0.5% of their mean size). The test of a top's order left 13 voids' barriers unchanged, 12 of them in metallic glasses. Three more, in trial cells of nitrides, gave no comparison, as the repeat found a lower start. No larger cell was tried.", "the_host": {"cells": "3 periodic cells with no surface, chosen from four or five for a low energy and no strong Bragg peak, though so small a cell can be partly ordered or demixed. Learned potentials quenched them from the melt (NEP89, under 1 GPa, at about 200 and 800 K/ps). The learned PET-MAD-S 1.6 annealed each briefly and kept whichever of 510 or more local disturbances, swaps of unlike atoms among them, lowered it, and r²SCAN relaxed it to about zero stress. Such a glass can still settle further, and a deposited film can be more porous, less pure or crystalline.", "atoms_in_a_cell": {"C": 36, "W": 72}, "in_r²SCAN_without_spin": {"density_g_cm3": 16.52, "one_cell's_rough_bulk_modulus_GPa": 310, "states_at_the_Fermi_level_per_eV_and_atom": 0.44, "mean_Bader_charges_e": {"C": -1.6, "W": 0.8}}}, "over_the_hops": {"on_W_sites": {"substitution_energy_eV": {"count": 4, "mean": {"r²SCAN": -0.14, "PBEsol": -0.05, "RPBE": 0.02}, "r²SCAN's_range": [-1.36, 1.16], "r²SCAN's_standard_error": 0.52, "methods'_agreement_beyond_0.05_eV": {"on_each_member's_sign": {"agree": 2, "disagree": 1, "too_close_to_tell": 1}, "on_each_pair's_order": {"agree": 5, "disagree": 1}}}, "binding_to_the_vacancy_eV": {"count": 3, "mean": {"r²SCAN": 0.71, "PBEsol": 0.69, "RPBE": 0.69}, "r²SCAN's_range": [0.62, 0.77], "r²SCAN's_standard_error": 0.05, "methods'_agreement_beyond_0.05_eV": {"on_each_member's_sign": {"agree": 3, "disagree": 0}, "on_each_pair's_order": {"agree": 2, "disagree": 0, "too_close_to_tell": 1}}}, "barrier_eV": {"count": 3, "mean": {"r²SCAN": 0.29, "PBEsol": 0.28, "RPBE": 0.27}, "r²SCAN's_range": [0.16, 0.52], "r²SCAN's_standard_error": 0.12, "methods'_agreement_beyond_0.05_eV": {"on_each_member's_sign": {"agree": 3, "disagree": 0}, "on_each_pair's_order": {"agree": 2, "disagree": 0, "too_close_to_tell": 1}}}, "activation_over_the_host's_own_atom_eV": {"count": 3, "mean": {"r²SCAN": -1.42, "PBEsol": -1.34, "RPBE": -1.37}, "r²SCAN's_range": [-1.75, -0.88], "r²SCAN's_standard_error": 0.27, "methods'_agreement_beyond_0.05_eV": {"on_each_member's_sign": {"agree": 3, "disagree": 0}, "on_each_pair's_order": {"agree": 3, "disagree": 0}}}}}, "hops": [{"hop": 1, "cell": 2, "between_sites_of": "W", "barrier_eV": {"r²SCAN": 0.19, "PBEsol": 0.14, "RPBE": 0.18}, "end_over_start_eV": {"r²SCAN": -0.2, "PBEsol": -0.3, "RPBE": -0.22}, "substitution_energy_eV": {"r²SCAN": -1.36, "PBEsol": -1.21, "RPBE": -1.17}, "binding_to_the_vacancy_eV": {"r²SCAN": 0.62, "PBEsol": 0.55, "RPBE": 0.56}, "activation_over_the_host's_own_atom_eV": {"r²SCAN": -1.75, "PBEsol": -1.65, "RPBE": -1.65}, "barrier_of_the_host's_own_atom_eV": {"r²SCAN": 1.32, "PBEsol": 1.24, "RPBE": 1.26}, "vacancy's_formation_energy_with_no_guest_eV": {"r²SCAN": 1.78, "PBEsol": 2.27, "RPBE": 1.76}, "log10_of_the_hop's_rate_per_s": {"100 °C": {"r²SCAN": 10.4, "PBEsol": 11.0, "RPBE": 10.5, "spread": 0.6}, "400 °C": {"r²SCAN": 11.7, "PBEsol": 12.1, "RPBE": 11.8, "spread": 0.4}}, "in_r²SCAN": {"with_no_vacancy": {"distance_from_the_site_Å": 0.4, "neighbours": {"C": {"count": 4, "shortest_Å": 2.41, "mean_Å": 2.48}, "W": {"count": 14, "shortest_Å": 2.93, "mean_Å": 3.26}}, "charge_e": 1.65, "volume_Å³": 12.9, "moment_μB": 0.0}, "at_the_start": {"neighbours": {"C": {"count": 4, "shortest_Å": 2.43, "mean_Å": 2.65}, "W": {"count": 13, "shortest_Å": 3.01, "mean_Å": 3.32}}, "charge_e": 1.75, "volume_Å³": 14.1, "moment_μB": 0.0, "atoms_near": "C -0.88 2.13 -0.78; C 2.06 -1.13 -0.98; C -1.04 -2.29 0.42; W 1.11 2.75 -0.49; C 0.14 -0.21 -3.05; W 1.00 -2.86 0.43; W -2.88 -1.20 0.02; W -1.14 -1.82 2.36; C 2.57 -0.01 1.91; W -2.75 1.22 -1.22; W 2.04 0.77 -2.48; W 0.80 -0.33 3.20; W 3.30 0.45 -0.12; W -0.51 1.74 -2.82; W 1.92 1.91 1.99; C -0.06 1.65 2.95; W 1.07 -2.01 -2.56"}, "at_the_top": {"neighbours": {"C": {"count": 3, "shortest_Å": 2.37, "mean_Å": 2.48}, "W": {"count": 13, "shortest_Å": 2.9, "mean_Å": 3.38}}, "charge_e": 1.75, "volume_Å³": 14.1, "moment_μB": 0.0, "atoms_near": "C -0.63 1.84 -1.36; C -0.65 -2.29 -0.27; C 0.24 1.10 2.42; W 1.48 2.29 -1.01; W -0.87 -2.38 1.77; W 1.12 -0.93 2.74; W 2.28 1.44 1.59; W -2.59 -1.68 -0.52; C 2.31 -1.54 -1.45; W -2.50 0.81 -1.81; W 1.26 -3.03 -0.18; C 2.89 -0.50 1.49; W 0.16 3.22 1.37; W -0.21 1.27 -3.30; C -1.88 2.71 1.38; W 3.55 0.02 -0.53"}, "moving_most_across_the_top": "the guest", "at_the_end": {"neighbours": {"C": {"count": 4, "shortest_Å": 2.37, "mean_Å": 2.49}, "W": {"count": 12, "shortest_Å": 3.02, "mean_Å": 3.23}}, "charge_e": 1.71, "volume_Å³": 13.5, "moment_μB": 0.0}, "jump_Å": 1.73, "neighbours_left_behind": 9, "other_atoms_that_moved_over_1_Å": [], "band": [[0.0, 0.0], [0.1, 0.04], [0.2, 0.07], [0.3, 0.11], [0.6, 0.2], [0.7, 0.21], [0.9, 0.17], [1.1, 0.09], [1.3, -0.05], [1.6, -0.17], [1.7, -0.21]], "moved_with_spin": false, "rise_in_the_cell's_pressure_from_start_to_top_GPa": -0.48, "estimated_change_at_a_relaxed_volume_eV": {"barrier": 0.01}}}, {"hop": 2, "cell": 2, "between_sites_of": "W", "doubts": ["Some of these results are doubtful; see the notes after them."], "barrier_eV": {"r²SCAN": 0.16, "PBEsol": 0.14, "RPBE": 0.17}, "end_over_start_eV": {"r²SCAN": 0.08, "PBEsol": 0.04, "RPBE": 0.08}, "substitution_energy_eV": {"r²SCAN": 1.16, "PBEsol": 1.14, "RPBE": 1.18}, "binding_to_the_vacancy_eV": {"r²SCAN": 0.77, "PBEsol": 0.7, "RPBE": 0.74}, "activation_over_the_host's_own_atom_eV": {"r²SCAN": -1.63, "PBEsol": -1.51, "RPBE": -1.54}, "barrier_of_the_host's_own_atom_eV": {"r²SCAN": 1.02, "PBEsol": 0.95, "RPBE": 0.97}, "vacancy's_formation_energy_with_no_guest_eV": {"r²SCAN": -0.14, "PBEsol": 0.26, "RPBE": -0.09}, "log10_of_the_hop's_rate_per_s": {"100 °C": {"r²SCAN": 10.7, "PBEsol": 11.0, "RPBE": 10.5, "spread": 0.5}, "400 °C": {"r²SCAN": 11.9, "PBEsol": 12.1, "RPBE": 11.8, "spread": 0.3}}, "in_r²SCAN": {"with_no_vacancy": {"distance_from_the_site_Å": 0.1, "neighbours": {"C": {"count": 4, "shortest_Å": 2.4, "mean_Å": 2.49}, "W": {"count": 10, "shortest_Å": 2.65, "mean_Å": 2.9}}, "charge_e": 1.35, "volume_Å³": 11.8, "moment_μB": 0.0}, "at_the_start": {"neighbours": {"C": {"count": 4, "shortest_Å": 2.29, "mean_Å": 2.39}, "W": {"count": 13, "shortest_Å": 2.74, "mean_Å": 3.33}}, "charge_e": 1.64, "volume_Å³": 12.8, "moment_μB": 0.0, "atoms_near": "C 0.64 -0.19 -2.19; C -0.56 -1.30 1.88; C 2.09 1.18 0.42; C -2.43 -0.17 -0.48; W 1.08 0.39 2.49; W -1.33 0.54 -2.50; W 1.72 1.57 -1.73; W -1.15 -2.76 0.20; W -2.45 -0.42 1.72; W -2.83 1.76 -0.21; W 1.15 -2.62 1.92; W -0.19 -2.19 -2.71; W -0.64 3.33 -0.87; W -1.23 2.56 2.08"}, "at_the_top": {"neighbours": {"C": {"count": 3, "shortest_Å": 2.22, "mean_Å": 2.33}, "W": {"count": 11, "shortest_Å": 2.84, "mean_Å": 3.17}}, "charge_e": 1.63, "volume_Å³": 12.9, "moment_μB": 0.0, "atoms_near": "C -0.10 0.51 -2.16; C 1.27 1.92 0.52; C -1.10 -0.58 2.06; W -1.85 -2.13 0.35; W 0.08 1.32 2.53; W 0.92 2.30 -1.64; W 0.49 -2.15 2.01; W 1.81 -0.58 -2.40; C -3.05 0.53 -0.38; W -0.95 -1.50 -2.64; W 1.05 -2.88 -1.15; W -2.04 1.24 -2.25; W -2.90 0.35 1.72; W 3.21 1.25 -0.55; W 3.22 -1.41 0.24"}, "moving_most_across_the_top": "the guest", "at_the_end": {"neighbours": {"C": {"count": 3, "shortest_Å": 2.26, "mean_Å": 2.35}, "W": {"count": 13, "shortest_Å": 2.87, "mean_Å": 3.27}}, "charge_e": 1.6, "volume_Å³": 12.9, "moment_μB": 0.0}, "jump_Å": 1.27, "neighbours_left_behind": 6, "other_atoms_that_moved_over_1_Å": [], "band": [[0.0, 0.0], [0.2, 0.02], [0.3, 0.07], [0.5, 0.13], [0.7, 0.18], [0.9, 0.24], [1.0, 0.24], [1.2, 0.23], [1.3, 0.22]], "moved_with_spin": false, "rise_in_the_cell's_pressure_from_start_to_top_GPa": -0.38, "estimated_change_at_a_relaxed_volume_eV": {"barrier": 0.01}}, "notes_on_the_results": {"doubts": ["The end lies under 0.05 eV below the top, on the band or in the single points, so the guest may fall straight back."]}}, {"hop": 3, "cell": 3, "between_sites_of": "W", "no_barrier": "From both sites the guest relaxed to within 1 Å of one place, so it makes no hop between them.", "no_binding": "The guest's places with and without the vacancy are 1.1 Å apart, so the difference between two sites might count as binding.", "substitution_energy_eV": {"r²SCAN": -0.08, "PBEsol": -0.09, "RPBE": 0.06}, "barrier_of_the_host's_own_atom_eV": {"r²SCAN": 0.36, "PBEsol": 0.34, "RPBE": 0.36}, "vacancy's_formation_energy_with_no_guest_eV": {"r²SCAN": 1.84, "PBEsol": 2.07, "RPBE": 1.82}, "in_r²SCAN": {"with_no_vacancy": {"distance_from_the_site_Å": 0.5, "neighbours": {"C": {"count": 3, "shortest_Å": 2.37, "mean_Å": 2.55}, "W": {"count": 13, "shortest_Å": 2.61, "mean_Å": 3.23}}, "charge_e": 1.51, "volume_Å³": 13.3, "moment_μB": 0.0}, "at_the_start": {"neighbours": {"C": {"count": 4, "shortest_Å": 2.59, "mean_Å": 2.7}, "W": {"count": 16, "shortest_Å": 3.07, "mean_Å": 3.44}}, "charge_e": 1.75, "volume_Å³": 14.3, "moment_μB": 0.0, "atoms_near": "C -1.77 1.77 0.66; C 2.05 0.81 1.37; C -0.06 -0.91 -2.58; C 1.52 -2.46 0.07; W 2.88 0.91 -0.52; W 2.25 -1.23 1.80; W -2.24 -2.01 1.15; W -1.32 0.82 -2.83; W -2.08 0.76 2.43; W -3.25 0.44 -0.22; W 1.20 2.68 -1.53; C -2.83 -1.57 -0.80; W -1.24 -2.50 -1.92; W -0.34 -1.19 3.16; W -1.66 2.77 -1.15"}}}, {"hop": 4, "cell": 3, "between_sites_of": "W", "doubts": ["Some of these results are doubtful; see the notes after them."], "barrier_eV": {"r²SCAN": 0.52, "PBEsol": 0.57, "RPBE": 0.47}, "end_over_start_eV": {"r²SCAN": 0.5, "PBEsol": 0.53, "RPBE": 0.43}, "substitution_energy_eV": {"r²SCAN": -0.26, "PBEsol": -0.03, "RPBE": 0.03}, "binding_to_the_vacancy_eV": {"r²SCAN": 0.74, "PBEsol": 0.82, "RPBE": 0.75}, "activation_over_the_host's_own_atom_eV": {"r²SCAN": -0.88, "PBEsol": -0.85, "RPBE": -0.93}, "barrier_of_the_host's_own_atom_eV": {"r²SCAN": 0.66, "PBEsol": 0.6, "RPBE": 0.65}, "vacancy's_formation_energy_with_no_guest_eV": {"r²SCAN": 0.94, "PBEsol": 1.28, "RPBE": 0.91}, "log10_of_the_hop's_rate_per_s": {"100 °C": {"r²SCAN": 5.8, "PBEsol": 5.2, "RPBE": 6.5, "spread": 1.3}, "400 °C": {"r²SCAN": 9.2, "PBEsol": 8.9, "RPBE": 9.6, "spread": 0.7}}, "in_r²SCAN": {"with_no_vacancy": {"distance_from_the_site_Å": 0.2, "neighbours": {"C": {"count": 3, "shortest_Å": 2.36, "mean_Å": 2.37}, "W": {"count": 13, "shortest_Å": 2.76, "mean_Å": 3.16}}, "charge_e": 1.58, "volume_Å³": 12.5, "moment_μB": 0.0}, "at_the_start": {"neighbours": {"C": {"count": 4, "shortest_Å": 2.3, "mean_Å": 2.5}, "W": {"count": 13, "shortest_Å": 2.77, "mean_Å": 3.26}}, "charge_e": 1.63, "volume_Å³": 12.9, "moment_μB": 0.0, "atoms_near": "C -1.03 -1.08 1.75; C 0.79 1.98 -0.97; C 2.45 -0.54 0.41; W -0.75 -2.67 0.11; C -2.45 0.81 -1.08; W 0.30 2.74 1.01; W -1.81 -0.79 -2.27; W 1.09 0.74 -2.72; W 2.69 1.59 -0.06; W -1.12 2.27 -1.93; W -0.42 0.51 3.14; W 2.24 0.07 2.36; W 1.99 -2.55 0.78; C -0.94 -2.71 -2.04; W 0.36 -2.14 2.81; W 3.01 -1.26 -1.46"}, "at_the_top": {"neighbours": {"C": {"count": 3, "shortest_Å": 2.23, "mean_Å": 2.35}, "W": {"count": 13, "shortest_Å": 2.8, "mean_Å": 3.36}}, "charge_e": 1.64, "volume_Å³": 13.6, "moment_μB": 0.0, "atoms_near": "C 0.03 -1.58 1.57; C 1.53 1.46 -1.15; C -1.82 0.36 -1.55; W 1.32 2.32 0.86; W -0.39 1.79 -2.31; W 0.16 -2.98 -0.15; W -0.98 -1.26 -2.55; W 0.51 -0.01 3.07; W -2.89 -1.23 -0.60; W -1.59 2.14 2.01; C 3.24 -1.07 0.21; W 1.90 0.26 -2.85; C 0.40 2.12 2.73; C -1.96 -2.98 0.09"}, "moving_most_across_the_top": "the guest", "at_the_end": {"neighbours": {"C": {"count": 3, "shortest_Å": 2.24, "mean_Å": 2.38}, "W": {"count": 12, "shortest_Å": 2.81, "mean_Å": 3.3}}, "charge_e": 1.62, "volume_Å³": 13.5, "moment_μB": 0.0}, "jump_Å": 1.47, "neighbours_left_behind": 6, "other_atoms_that_moved_over_1_Å": [], "band": [[0.0, 0.0], [0.1, 0.05], [0.4, 0.22], [0.8, 0.44], [1.0, 0.46], [1.3, 0.44], [1.5, 0.42]], "moved_with_spin": false, "rise_in_the_cell's_pressure_from_start_to_top_GPa": 0.58, "estimated_change_at_a_relaxed_volume_eV": {"barrier": -0.01}}, "notes_on_the_results": {"doubts": ["The end lies under 0.05 eV below the top, on the band or in the single points, so the guest may fall straight back."]}}], "run_times": ["r²SCAN relaxations and elastic bands in our DFT code, for a hop into a vacancy, 4 runs (107 atoms): 27 to 54 s each on one H200.", "searches for lower electronic states, and single points in r²SCAN, PBEsol and RPBE, in our DFT code, 7 runs (107 to 108 atoms): 27 to 97 s each on one H200.", "a search for paths on the learned potential PET-MAD-S 1.6, 4 runs (107 atoms): 42 to 530 s each on 4 vCPUs (AMD EPYC, Intel Xeon).", "r²SCAN relaxations and elastic bands in our DFT code, for a hop into a vacancy, 4 runs (107 atoms): 15 to 32 s each on one H100.", "searches for lower electronic states, and single points in r²SCAN, PBEsol and RPBE, in our DFT code, 8 runs (107 to 108 atoms): 29 to 84 s each on one H100.", "r²SCAN relaxations in our DFT code, of a guest on the host's site, 4 runs (108 atoms): 152 to 183 s each on 8 vCPUs (AMD EPYC 9755).", "r²SCAN relaxation of an element's crystal in our DFT code, 2 runs (1 to 2 atoms): 9 to 22 s each on 8 vCPUs (AMD EPYC).", "PBEsol relaxation of an element's crystal in our DFT code, 2 runs (1 to 2 atoms): 7 to 14 s each on 8 vCPUs (AMD EPYC).", "RPBE relaxation of an element's crystal in our DFT code, 2 runs (1 to 2 atoms): 8 to 13 s each on 8 vCPUs (AMD EPYC)."]}